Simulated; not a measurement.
{"formula": "Hf5TiC6", "space_group": "C2/m", "property": "band gap", "method": {"name": "HSE06, without phonons or spin–orbit coupling", "program": "dft", "known_error": "In our tests HSE06 closed several narrow gaps, of up to 0.3 eV, and an optical one of 0.75 eV. A zero can also be false where the real crystal has a lower symmetry."}, "values": {"band_gap_eV": 0.0}, "structure": {"cell": {"a": 5.627, "b": 9.749, "c": 5.627, "beta": 109.45}, "sites": [["Hf", "2a", 0, 0, 0], ["Hf", "4g", 0, 0.334, 0], ["Hf", "4h", 0, 0.1667, 0.5], ["Ti", "2d", 0, 0.5, 0.5], ["C", "4i", 0.2539, 0, 0.7471], ["C", "8j", 0.2463, 0.3358, 0.7463]], "relaxed_in": "r²SCAN", "starting_structure": "a calculated one from the Alexandria database"}, "ground_state": {"method": "r²SCAN", "program": "dft", "energy_above_hull_meV_per_atom": 29, "band_gap_eV": 0.0, "band_gap_with_spin_orbit_eV": 0.0, "magnetic_order": "none"}, "run_times": {"this_property": ["HSE06 single point with band energies (12 atoms, 5×5×5 k-mesh, bands at 6 k-points): 2.6 min on 16 vCPUs (AMD EPYC)."]}}